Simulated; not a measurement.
{"material": "amorphous Al₀.₅Ga₀.₅O₁.₀₉N₀.₂₇ on 4H-SiC", "family": "amorphous insulators on GaN and silicon carbide", "design": {"channel": "4H-SiC", "host": "Al", "guest": "Ga", "share": 0.5, "nitrogen": 0.2}, "what": "one cell of amorphous Al₀.₅Ga₀.₅O₁.₀₉N₀.₂₇", "formula": "Al27Ga27N14O60", "method": "Quenched from the melt with the learned potential PET-MAD, which also gave the vibrations, and relaxed with its cell in r²SCAN (our DFT code). The gap with vibrations is from one snapshot, so its difference from the gap at rest is noisy. A gap is at Γ. It passes over one filled level for every 20 anions, and up to as many empty ones that are spread over fewer than ten atoms. The optical permittivity is from r²SCAN in VASP.", "check_against_measurements": {"summary": "Barriers for holes were compared with 18 photoemission values from three groups, mostly of simple oxides on GaN. A change of insulator within one group's values was 0.63 eV off, against 1.03 eV for predicting no change, but among the metal oxides alone it was hardly better than predicting no change. Barriers for electrons failed the same check (1.6 eV off, no better than no change), and oxynitrides, the interface's own dipole and the other properties are unchecked.", "properties": {"barrier for holes": {"bar": "missed, with an error in a change of 0.63 eV, where 0.5 was allowed and predicting no change gives 1.03", "least_change_taken_as_resolved": "0.65 eV"}}, "failed": {"barrier for electrons": "an error in a change of 1.63 eV, against a bar of 0.50 and 1.60 for predicting no change"}}, "known_limit": "Against 12 measured cases on GaN and SiC, ten of this method's conduction edges were within about 0.8 eV, as often high as low. MgO's was about 3 eV too low, and that of an oxide of Al and Ti 1.5 eV too high. So a change in the barrier for electrons between insulators was no better than predicting none.", "caveats": ["By our own rule, a cell is partly crystallised if its cations' strongest Bragg peak is over half a perfect crystal's. Glassy ones have 0.15 to 0.4 of it, and some lie between.", "The hybrid's gaps of these glasses can miss those of real films by about 2 eV either way. Silica's is 9.9 eV against a measured 8.9 (Afanas'ev and Stesmans, 2000), and MgO's barriers on GaN are 2.3 eV for holes and 0.1 for electrons, against a measured 1.2 and 2.8 (Supardan and colleagues, 2019)."], "quench_ps": 14.4, "partly_crystallised": false, "density_g_cm3": 4.138, "optical_permittivity_zz": 3.482, "gap_ev": {"r2scan": 2.651, "hse06": 3.681, "dielectric_dependent_pbe0": 4.738, "dielectric_dependent_pbe0_with_vibrations": 4.54}, "cations": {"Al": {"anions_around": 4.481, "median_bond_angstrom": 1.819}, "Ga": {"anions_around": 4.222, "median_bond_angstrom": 1.905}}, "largest_force_left_ev_angstrom": 0.028, "structure_from_learned_potential": {"lattice_angstrom": [[11.55, 0.0, 0.0], [0.0, 11.55, 0.0], [0.0, 0.0, 11.55]], "sites_fractional": [["N", 0.5121, 0.1358, 0.3494], ["Ga", 0.6288, 0.509, 0.9942], ["Al", 0.1284, 0.4304, 0.6076], ["O", 0.7799, 0.9515, 0.5842], ["Ga", 0.9703, 0.2713, 0.7359], ["Al", 0.8819, 0.4939, 0.5832], ["O", 0.2406, 0.1334, 0.6959], ["Al", 0.4848, 0.9866, 0.4007], ["N", 0.3515, 0.4299, 0.2474], ["O", 0.3974, 0.6632, 0.6932], ["Al", 0.4631, 0.1821, 0.4967], ["O", 0.6559, 0.2627, 0.2113], ["O", 0.2282, 0.4124, 0.7234], ["O", 0.9479, 0.1528, 0.6214], ["N", 0.4253, 0.227, 0.082], ["N", 0.0423, 0.7552, 0.4244], ["Ga", 0.2185, 0.4494, 0.8909], ["Ga", 0.3683, 0.7369, 0.3697], ["O", 0.148, 0.2359, 0.0704], ["Al", 0.6685, 0.7698, 0.9757], ["N", 0.2338, 0.58, 0.0079], ["O", 0.2215, 0.9893, 0.0982], ["O", 0.6379, 0.7866, 0.1454], ["Ga", 0.1304, 0.6205, 0.3735], ["Al", 0.0785, 0.9524, 0.0431], ["O", 0.7737, 0.4063, 0.6377], ["Ga", 0.2374, 0.541, 0.1816], ["Ga", 0.669, 0.2042, 0.3733], ["O", 0.7864, 0.103, 0.3742], ["O", 0.8351, 0.4158, 0.2362], ["O", 0.5306, 0.7224, 0.9155], ["O", 0.0167, 0.0591, 0.1516], ["Al", 0.2946, 0.7661, 0.6538], ["O", 0.4698, 0.6182, 0.406], ["O", 0.9004, 0.503, 0.4339], ["O", 0.785, 0.0705, 0.793], ["O", 0.3987, 0.0389, 0.5179], ["O", 0.9709, 0.5556, 0.0653], ["Al", 0.0365, 0.2634, 0.9728], ["Al", 0.6459, 0.0572, 0.0191], ["O", 0.9907, 0.4193, 0.6658], ["N", 0.8857, 0.6511, 0.6393], ["Al", 0.8717, 0.0102, 0.1404], ["O", 0.3534, 0.377, 0.9322], ["O", 0.7488, 0.3958, 0.017], ["O", 0.8717, 0.3098, 0.8556], ["Al", 0.0607, 0.2005, 0.1999], ["Ga", 0.5012, 0.8688, 0.1589], ["Al", 0.2857, 0.2769, 0.6494], ["O", 0.6881, 0.3565, 0.425], ["Al", 0.555, 0.5974, 0.5356], ["Ga", 0.9058, 0.4514, 0.9601], ["Al", 0.8772, 0.6717, 0.8013], ["O", 0.853, 0.9135, 0.2602], ["Al", 0.6495, 0.3437, 0.5746], ["O", 0.64, 0.2832, 0.7453], ["O", 0.1316, 0.5581, 0.5251], ["Ga", 0.1806, 0.0663, 0.3439], ["O", 0.8619, 0.6557, 0.2411], ["O", 0.7254, 0.6323, 0.0328], ["N", 0.2506, 0.6772, 0.2753], ["O", 0.2835, 0.7917, 0.4985], ["Ga", 0.5226, 0.1698, 0.1942], ["O", 0.1925, 0.9109, 0.3048], ["Ga", 0.743, 0.4042, 0.7977], ["O", 0.4379, 0.8727, 0.3131], ["Al", 0.9418, 0.5215, 0.2144], ["Al", 0.155, 0.8674, 0.4444], ["O", 0.0663, 0.4046, 0.9188], ["Ga", 0.7614, 0.9548, 0.4148], ["Al", 0.6294, 0.9027, 0.6137], ["O", 0.6985, 0.577, 0.4829], ["O", 0.9209, 0.9366, 0.0088], ["Ga", 0.0789, 0.8429, 0.7919], ["O", 0.0358, 0.1743, 0.3558], ["N", 0.2424, 0.1847, 0.2603], ["O", 0.9432, 0.2767, 0.1007], ["O", 0.7911, 0.7915, 0.4335], ["N", 0.3785, 0.7939, 0.0942], ["O", 0.2844, 0.9069, 0.7052], ["N", 0.4904, 0.5293, 0.0861], ["O", 0.0145, 0.7114, 0.8693], ["O", 0.0635, 0.1833, 0.8429], ["O", 0.6052, 0.9253, 0.4621], ["Ga", 0.5444, 0.6649, 0.7658], ["Al", 0.7596, 0.4784, 0.3667], ["O", 0.6031, 0.2002, 0.5497], ["Ga", 0.2786, 0.1403, 0.0951], ["Ga", 0.402, 0.3863, 0.0882], ["Ga", 0.9102, 0.7813, 0.3287], ["O", 0.8409, 0.5329, 0.8427], ["O", 0.0987, 0.8002, 0.0896], ["O", 0.0887, 0.5114, 0.2598], ["Ga", 0.4927, 0.5292, 0.2607], ["Ga", 0.2411, 0.8346, 0.1667], ["O", 0.5377, 0.4554, 0.6013], ["O", 0.5751, 0.1392, 0.9094], ["O", 0.5486, 0.0195, 0.131], ["O", 0.414, 0.2681, 0.7469], ["O", 0.6862, 0.9239, 0.965], ["O", 0.9444, 0.9174, 0.7495], ["O", 0.1374, 0.7473, 0.6758], ["Ga", 0.8277, 0.9286, 0.8786], ["Ga", 0.0834, 0.6619, 0.0085], ["Al", 0.7868, 0.2961, 0.1346], ["Al", 0.7584, 0.701, 0.5509], ["O", 0.6524, 0.5508, 0.2657], ["N", 0.5972, 0.5047, 0.8302], ["Ga", 0.3092, 0.3026, 0.3508], ["N", 0.3554, 0.2935, 0.5043], ["Al", 0.7173, 0.6616, 0.1827], ["O", 0.573, 0.0029, 0.706], ["Al", 0.8713, 0.0283, 0.673], ["Al", 0.0569, 0.1623, 0.5081], ["Ga", 0.0281, 0.6861, 0.5744], ["Al", 0.1879, 0.0875, 0.8326], ["N", 0.1455, 0.0193, 0.503], ["O", 0.2993, 0.1212, 0.9245], ["O", 0.1347, 0.2843, 0.5633], ["O", 0.1286, 0.9563, 0.8898], ["O", 0.7715, 0.1157, 0.0878], ["Al", 0.6371, 0.1238, 0.7671], ["N", 0.6176, 0.733, 0.6286], ["Ga", 0.4031, 0.6597, 0.0164], ["O", 0.7759, 0.7723, 0.8528], ["Ga", 0.5055, 0.3965, 0.7516], ["Al", 0.2753, 0.0169, 0.6045], ["Ga", 0.4252, 0.213, 0.9092]]}, "structure_after_r2scan": {"lattice_angstrom": [[11.852, 0.03, -0.242], [0.03, 11.36, 0.398], [-0.242, 0.398, 11.247]], "sites_fractional": [["N", 0.5269, 0.1408, 0.3606], ["Ga", 0.6232, 0.5108, 0.995], ["Al", 0.1191, 0.4253, 0.6017], ["O", 0.7679, 0.8844, 0.5984], ["Ga", 0.9473, 0.2632, 0.714], ["Al", 0.8658, 0.4966, 0.5788], ["O", 0.2533, 0.1385, 0.6905], ["Al", 0.4787, 0.9889, 0.4], ["N", 0.3535, 0.4352, 0.2431], ["O", 0.3751, 0.6592, 0.7384], ["Al", 0.4661, 0.1823, 0.5031], ["O", 0.6824, 0.2399, 0.2276], ["O", 0.2244, 0.4093, 0.7172], ["O", 0.9421, 0.1537, 0.5982], ["N", 0.433, 0.2298, 0.0841], ["N", 0.0375, 0.7627, 0.4233], ["Ga", 0.2189, 0.4618, 0.8845], ["Ga", 0.3684, 0.7381, 0.3795], ["O", 0.1375, 0.2354, 0.0493], ["Al", 0.6712, 0.7716, 0.9706], ["N", 0.2332, 0.5906, 0.0085], ["O", 0.2169, 0.9988, 0.0987], ["O", 0.635, 0.7822, 0.1484], ["Ga", 0.1346, 0.6329, 0.3787], ["Al", 0.0782, 0.9616, 0.0366], ["O", 0.7865, 0.388, 0.6591], ["Ga", 0.2366, 0.548, 0.187], ["Ga", 0.6824, 0.1897, 0.3924], ["O", 0.7844, 0.0753, 0.4601], ["O", 0.8326, 0.415, 0.2303], ["O", 0.5334, 0.7354, 0.9125], ["O", 0.0126, 0.0663, 0.1395], ["Al", 0.2861, 0.7658, 0.6698], ["O", 0.482, 0.6227, 0.3999], ["O", 0.9024, 0.4951, 0.4216], ["O", 0.769, 0.0691, 0.752], ["O", 0.3948, 0.0386, 0.5124], ["O", 0.9877, 0.5674, 0.0912], ["Al", 0.0295, 0.2674, 0.9387], ["Al", 0.6507, 0.0558, 0.0147], ["O", 0.9856, 0.4142, 0.652], ["N", 0.8865, 0.6473, 0.646], ["Al", 0.874, 0.0139, 0.1195], ["O", 0.3489, 0.3877, 0.9308], ["O", 0.7169, 0.3736, 0.0054], ["O", 0.8876, 0.2823, 0.8608], ["Al", 0.0604, 0.2092, 0.1838], ["Ga", 0.503, 0.8675, 0.1583], ["Al", 0.2929, 0.2862, 0.6463], ["O", 0.7025, 0.3374, 0.4464], ["Al", 0.5773, 0.5876, 0.5283], ["Ga", 0.943, 0.4606, 0.9905], ["Al", 0.8759, 0.6646, 0.811], ["O", 0.8421, 0.9302, 0.2564], ["Al", 0.658, 0.3336, 0.5999], ["O", 0.6415, 0.2859, 0.7655], ["O", 0.1282, 0.5681, 0.5351], ["Ga", 0.1794, 0.0695, 0.3391], ["O", 0.8626, 0.6597, 0.2391], ["O", 0.7233, 0.6287, 0.0372], ["N", 0.2525, 0.6826, 0.2806], ["O", 0.2833, 0.785, 0.5072], ["Ga", 0.5385, 0.17, 0.197], ["O", 0.1953, 0.9137, 0.3095], ["Ga", 0.7549, 0.3835, 0.8341], ["O", 0.4299, 0.8794, 0.3105], ["Al", 0.9455, 0.5194, 0.2505], ["Al", 0.154, 0.8684, 0.4527], ["O", 0.0699, 0.4202, 0.9077], ["Ga", 0.7458, 0.9323, 0.4033], ["Al", 0.616, 0.8818, 0.6164], ["O", 0.7228, 0.5651, 0.5007], ["O", 0.9243, 0.945, 0.9921], ["Ga", 0.0657, 0.8557, 0.7844], ["O", 0.0291, 0.1813, 0.339], ["N", 0.2357, 0.1964, 0.2533], ["O", 0.9435, 0.3039, 0.0848], ["O", 0.7805, 0.7746, 0.4146], ["N", 0.3781, 0.8004, 0.0927], ["O", 0.2894, 0.9077, 0.7119], ["N", 0.4911, 0.536, 0.0836], ["O", 0.0099, 0.7177, 0.8703], ["O", 0.0731, 0.1927, 0.8158], ["O", 0.5989, 0.918, 0.4573], ["Ga", 0.5314, 0.6622, 0.7679], ["Al", 0.7603, 0.4615, 0.3657], ["O", 0.595, 0.1889, 0.5874], ["Ga", 0.2755, 0.1515, 0.0914], ["Ga", 0.4023, 0.3934, 0.086], ["Ga", 0.907, 0.7859, 0.3227], ["O", 0.8487, 0.5203, 0.8696], ["O", 0.1009, 0.8087, 0.0946], ["O", 0.0974, 0.5099, 0.2819], ["Ga", 0.4911, 0.5364, 0.2572], ["Ga", 0.246, 0.8415, 0.169], ["O", 0.5484, 0.4466, 0.5957], ["O", 0.5645, 0.1203, 0.8978], ["O", 0.5681, 0.0186, 0.1404], ["O", 0.4187, 0.2761, 0.7501], ["O", 0.703, 0.9261, 0.9664], ["O", 0.9375, 0.9332, 0.7298], ["O", 0.1295, 0.7649, 0.6723], ["Ga", 0.8265, 0.9331, 0.8566], ["Ga", 0.0893, 0.6737, 0.0141], ["Al", 0.7889, 0.2932, 0.1277], ["Al", 0.7604, 0.719, 0.5652], ["O", 0.6515, 0.5416, 0.2752], ["N", 0.5955, 0.5126, 0.8299], ["Ga", 0.3038, 0.3084, 0.3492], ["N", 0.3627, 0.296, 0.5023], ["Al", 0.7178, 0.6567, 0.1883], ["O", 0.5635, 0.979, 0.706], ["Al", 0.8445, 0.0259, 0.6253], ["Al", 0.0563, 0.1687, 0.4966], ["Ga", 0.0242, 0.6852, 0.5811], ["Al", 0.1915, 0.0954, 0.826], ["N", 0.1459, 0.0232, 0.5025], ["O", 0.2992, 0.1292, 0.9252], ["O", 0.1383, 0.2912, 0.5388], ["O", 0.128, 0.9616, 0.8825], ["O", 0.7754, 0.1268, 0.0722], ["Al", 0.6195, 0.1153, 0.7456], ["N", 0.6045, 0.7161, 0.6224], ["Ga", 0.4019, 0.6724, 0.0068], ["O", 0.7765, 0.771, 0.8484], ["Ga", 0.5145, 0.4001, 0.7561], ["Al", 0.2778, 0.0209, 0.6041], ["Ga", 0.4297, 0.2096, 0.9109]]}, "run_times": ["r²SCAN and HSE06 on the channel's crystal in our DFT code (8 atoms): 8 s on 16 vCPUs (Intel Xeon).", "melt, quench and vibrations of the glass with PET-MAD, 6 runs (128 atoms): 2,276 to 3,330 s each on 4 vCPUs (AMD EPYC).", "r²SCAN relaxation of the glass in our DFT code, 6 runs (128 atoms): 139 to 602 s each on 16 vCPUs (AMD EPYC, Intel Xeon).", "levels of the glass in our DFT code, once with HSE06 and twice with dielectric-dependent PBE0, 6 runs (128 atoms): 248 to 465 s each on 16 vCPUs (AMD EPYC, Intel Xeon).", "melt and quench of the insulator on the channel with PET-MAD, 10 runs (297 atoms): 1,464 to 3,398 s each on 16 vCPUs (AMD EPYC).", "r²SCAN relaxation of the stack in our DFT code, 10 runs (393 atoms): 139 to 322 s each on 16 vCPUs (AMD EPYC, Intel Xeon)."]}